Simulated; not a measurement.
{"formula": "Sr2Cu3O4Cl2", "space_group": "I4/mmm", "property": "phonon spectrum", "method": {"name": "harmonic phonons by finite displacements in r²SCAN", "program": "The DFT code for the forces and phonopy 4.13 for the interpolation, with our own scripts for the force constants and sums", "known_error": "In our tests of r²SCAN on magnetic insulators, mostly with a U, the highest optical frequency at Γ, without any longitudinal shift, was typically 1% from the measured one and at worst 35% (17 crystals), and the entropy, which lacks the spins' part, up to 22% too low (4)."}, "notes": ["The force constants are from frozen waves at 5 distinct wavevectors, on a superlattice that is at least 10 Å across.", "Its magnetic state has less symmetry than its space group, as has any distortion that comes with it, which can split modes, and where it makes two kinds of one named point, the softer is listed.", "The sums over the modes are given whether or not the crystal survives to each temperature, and leave out anharmonicity, thermal expansion and the spins' part.", "The forces are those of its calculated ferrimagnetic order at 0 K.", "An instability between the calculated wavevectors could be missed, as could a weak one to a uniform strain.", "The Debye temperature is that of a Debye spectrum with the same mean frequency, and can lie far from the usual one, which rests on the sound waves.", "The dispersion's lines are in the reciprocal axes of the conventional cell, and run from Γ up to the wave that doubles the primitive cell. A point with * is interpolated, which is least sure for the lowest branches, and can make a real mode imaginary. The moments make some equivalent directions unlike. Each line is only one of those, and its indices don't say which. Without the LO–TO splitting, its longitudinal modes may be too low at ζ = 0, and any interpolated point is less sure.", "Wavevectors q are in the reciprocal axes of the conventional cell.", "The remaining notes are on the crystal's structure and ground state.", "r²SCAN can choose the wrong magnetic order, or give one to a crystal that really has none."], "caution": "Some of these results are doubtful; see the notes after them.", "structure": {"cell": {"a": 5.442, "c": 12.76}, "sites": [["Sr", "4e", 0, 0, 0.3622], ["Cu", "2a", 0, 0, 0], ["Cu", "4c", 0, 0.5, 0], ["O", "8h", 0.2515, 0.2515, 0], ["Cl", "4d", 0, 0.5, 0.25]], "relaxed_in": "r²SCAN", "starting_structure": "a measured one from the Crystallography Open Database"}, "values": {"has_imaginary_modes": false, "highest_frequency_cm-1": 620, "optical_frequencies_at_gamma_cm-1": [105, 105, 106, 107, 107, 124, 129, 138, 148, 148, 148, 148, 152, 176, 184, 184, 207, 226, 244, 296, 310, 310, 324, 442, 485, 489, 555, 592, 601, 601], "frequencies_at_zone_boundary_cm-1": {"q = (0, 0, 1)": [40, 40, 60, 74, 74, 111, 122, 126, 128, 129, 143, 143, 143, 152, 160, 161, 176, 176, 186, 208, 226, 244, 296, 310, 324, 353, 442, 485, 489, 549, 594, 601, 601], "q = (1/2, 0, 1/2)": [62, 64, 87, 94, 97, 108, 123, 125, 133, 137, 141, 144, 149, 151, 152, 159, 182, 205, 224, 229, 250, 253, 255, 268, 275, 375, 441, 501, 513, 529, 555, 618, 619], "q = (1/2, 1/2, 0)": [69, 70, 83, 90, 106, 111, 114, 115, 138, 141, 143, 146, 152, 158, 168, 184, 184, 201, 220, 227, 232, 241, 248, 294, 304, 466, 481, 485, 508, 545, 551, 582, 584]}, "dispersion_cm-1": {"(ζ, 0, 0)": {"ζ = 0": [0, 0, 0, 105, 105, 106, 107, 107, 124, 129, 138, 148, 148, 148, 149, 152, 176, 183, 184, 207, 226, 244, 296, 310, 310, 324, 442, 485, 489, 555, 592, 601, 601], "ζ = 1/2*": [54, 69, 88, 96, 100, 111, 118, 124, 135, 136, 142, 145, 149, 151, 152, 158, 181, 207, 217, 224, 245, 246, 263, 280, 289, 377, 449, 503, 514, 527, 554, 614, 620], "ζ = 1": [40, 40, 60, 74, 74, 111, 122, 126, 128, 129, 143, 143, 143, 152, 160, 161, 176, 176, 186, 208, 226, 244, 296, 310, 324, 353, 442, 485, 489, 549, 594, 601, 601]}, "(ζ, ζ, 0)": {"ζ = 0": [0, 0, 0, 105, 105, 106, 107, 107, 124, 129, 138, 148, 148, 148, 149, 152, 176, 183, 184, 207, 226, 244, 296, 310, 310, 324, 442, 485, 489, 555, 592, 601, 601], "ζ = 1/4*": [42, 74, 85, 94, 97, 111, 122, 129, 132, 134, 136, 146, 148, 153, 156, 162, 175, 203, 212, 216, 222, 246, 264, 286, 312, 367, 471, 487, 494, 551, 576, 590, 610], "ζ = 1/2": [69, 70, 83, 90, 106, 111, 114, 115, 138, 141, 143, 146, 152, 158, 168, 184, 184, 201, 220, 227, 232, 241, 248, 294, 304, 466, 481, 485, 508, 545, 551, 582, 584]}, "(0, 0, ζ)": {"ζ = 0": [0, 0, 0, 105, 105, 106, 107, 107, 124, 129, 138, 148, 148, 148, 149, 152, 176, 183, 184, 207, 226, 244, 296, 310, 310, 324, 442, 485, 489, 555, 592, 601, 601], "ζ = 1/2*": [26, 26, 42, 87, 87, 109, 121, 121, 123, 128, 145, 146, 146, 152, 154, 154, 176, 180, 180, 208, 226, 244, 296, 310, 324, 333, 442, 485, 489, 552, 593, 601, 601], "ζ = 1": [40, 40, 60, 74, 74, 111, 122, 126, 128, 129, 143, 143, 143, 152, 160, 161, 176, 176, 186, 208, 226, 244, 296, 310, 324, 353, 442, 485, 489, 549, 594, 601, 601]}}, "density_of_states": {"bin_width_cm-1": 40, "percent_of_modes": [1, 6, 13, 26, 7, 10, 6, 6, 1, 1, 1, 4, 5, 5, 3, 4]}, "mean_frequency_cm-1": 249, "mean_frequency_by_element_cm-1": {"Sr": 124, "Cu": 219, "O": 391, "Cl": 135}, "debye_temperature_of_the_mean_frequency_K": 478, "widest_gap_cm-1": 0, "zero_point_energy_meV_per_atom": 46.3, "vibrational_free_energy_meV_per_atom": {"50 K": 46, "100 K": 43, "200 K": 28, "298 K": 4, "600 K": -111, "1000 K": -320}, "vibrational_entropy_J_per_K_mol_atoms": {"50 K": 2.5, "100 K": 8.8, "200 K": 19.7, "298 K": 27.8, "600 K": 43.8, "1000 K": 56.2}, "isochoric_heat_capacity_J_per_K_mol_atoms": {"50 K": 5.5, "100 K": 12.5, "200 K": 18.8, "298 K": 21.5, "600 K": 23.9, "1000 K": 24.6}, "isochoric_specific_heat_at_298_K_J_per_g_K": 0.472, "mean_on_site_force_constant_N_per_m": {"Sr": 90, "Cu": 239, "O": 171, "Cl": 40}, "rms_displacement_along_one_axis_at_298_K_Å": {"Sr": 0.097, "Cu": 0.091, "O": 0.104, "Cl": 0.123}, "rms_displacement_along_one_axis_at_0_K_Å": {"Sr": 0.043, "Cu": 0.042, "O": 0.061, "Cl": 0.062}, "rms_displacement_by_axis_at_298_K_Å": {"Sr": {"c": 0.104, "perpendicular to c": 0.093}, "Cu": {"c": 0.13, "perpendicular to c": 0.064}, "O": {"c": 0.147, "perpendicular to c": 0.074}, "Cl": {"c": 0.132, "perpendicular to c": 0.118}}}, "ground_state": {"method": "r²SCAN", "program": "dft", "energy_above_hull_meV_per_atom": 23, "magnetic_order": "ferrimagnetic", "kind_of_order_is_decided_in_this_method": false}, "notes_on_the_results": {"notes": ["With so small a gap the electrons are smeared by 0.15 eV, as a metal's are, which can put some of them across it.", "The band gap in r²SCAN is too small for Born charges, so the LO–TO splitting is left out near Γ, and the top of each band of modes may be too low. So may the highest frequency, and any gap between the bands may be too wide or not be real.", "The zone's boundary is listed only where a wave doubles the cell. The softest mode there has 52% of its kinetic energy on Cu, 29% on Sr and 17% on O, and moves the atoms mostly perpendicular to c.", "The spectrum has no gap wider than 6 cm⁻¹.", "The remaining notes are on the crystal's structure and ground state.", "The magnetic order is undecided, since the lowest states are too close to rank with confidence.", "Without a U, the gap in r²SCAN of a compound with moments on an open d shell can be several times too narrow."]}, "run_times": {"this_property": ["r²SCAN single point, 55 runs (spin-polarised): from 19 s (11 atoms, 384 k-points) to 1.7 min (22 atoms, 192 k-points) on 16 vCPUs (AMD EPYC), summing to 69 min.", "phonopy, phonon spectrum and thermal properties from given force constants (11 atoms): 2 s on 4 vCPUs (AMD EPYC).", "phonopy, phonon density of states from given force constants (11 atoms): 1 s on 4 vCPUs (AMD EPYC).", "phonopy, phonon dispersion from given force constants (11 atoms): 1 s on 4 vCPUs (AMD EPYC).", "Together these used 18 vCPU-hours."]}}